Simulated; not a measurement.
{"film": "amorphous In–Ga–Zn oxide (In:Ga:Zn = 4:1:1)", "defect": "one added H", "method": "Plane-wave PAW DFT in VASP 6.6.1, with the potentials In_d, Ga_d_GW, Zn, O and H, at 450 eV, in a periodic amorphous cell of about 72 metal atoms, made self-consistent at the one k-point (¼, ¼, ¼). Each run begins with a rough one in PBEsol, which in a charged cell gives a BRMIX warning, as it starts from neutral atoms. Every run is a single point at a structure that r²SCAN relaxed in our DFT code, in a cell that a learned potential had quenched. A defect's structure is a minimum from a search about one site. It needn't be the lowest there, nor its charge the stable one. The cell has one defect for about 100 O, and a uniform background cancels any charge. Its O are matched to the perfect film's by the least movement, which also names any vacant site, and a distance from the defect is from the nearest of that site and its H. The O K edge is the absorption of X-rays by one O's 1s electron, in the dipole approximation, as the mean of three polarisations. The cell is made self-consistent, without spin, with a whole 1s electron or half of one taken from that O and from the cell, in the meta-GGA r²SCAN or LAK. With that density held, the empty levels are found at four special k-points. A line's energy is its level, plus the cost in total energy of the whole hole in the same functional, plus one constant for each method, which puts crystalline ZnO's highest peak at 537.6 eV, the median of seven published spectra, which span 1.1 eV. Lines are Gaussians, 1 eV wide at half height, and there are no vibrations or excitations of a second electron. Everything is for 528 to 548 eV. The edge is where the cross-section first reaches 0.25 Mb, the mean energy is weighted by it, and a peak is a maximum that stands out by 3% of the highest. An initial-state shift is the depth of r²SCAN's 1s level with no hole, less the mean in the perfect cell. For that, the levels of the half of the atoms that lie furthest from the defect are aligned with the perfect cell's. The O is the hydroxyl's, or at a vacancy the one within 4 Å whose level the vacancy changes most, up or down. It's compared with the O at the same site of the perfect film. A film's spectrum would be the mean over all its O. The initial-state shifts aren't corrected for the charged defect's periodic images or background. In, Ga and Zn count as bonded to O within 2.65, 2.35 and 2.5 Å, and to H within 2.45, 2.2 and 2.25, and H to O within 1.3.", "film's_making": "The film is modelled by 7 cubic, periodic and stoichiometric cells of 174 atoms, with no surface and no hydrogen of their own. A learned potential cooled each from a melt, at 10 K/ps from 1,900 to 700 K, at no pressure. 1 more of this film's cells was dropped for beginning to crystallise. r²SCAN relaxed the cells to zero pressure, though a cube keeps a shear stress of about 1 GPa, and aged them: it put a vacancy (neutral, and +2) or a proton at each O, or a hydride beside each metal atom, relaxed, undid that and relaxed again, and kept any form that was over 0.04 eV lower with no O–O or metal–metal bond. A wider search can still find lower ones. A sputtered or ALD film isn't made so, and its structure may differ.", "known_errors": "At three sites in r²SCAN with a whole hole, a 3×3×3 mesh in place of the four k-points changed the cross-section by 1% on average, and moved the edge and peaks by at most 0.1 eV, though a faint peak can come or go. No larger cell was tried, and no second code has repeated a spectrum.", "lab_check": "Six measured peaks of crystalline β-Ga₂O₃, In₂O₃ and Mg(OH)₂ were compared with our nearest ones. On the scale that we had fixed beforehand, from the highest peaks of ZnO and MgO, r²SCAN's with a whole hole were 1.0 eV off on average, or 30% of the peaks' spacing, which misses our bar of 15%. That matched different peaks of MgO, so after seeing the spectra we set the scale here on ZnO alone. On it the miss is 0.5 eV (15%) with a whole hole in either functional, which is no fresh test. Half a hole does as well on the oxides, but gives no separate first peak in the hydroxide. The heights weren't checked, and we found no measured spectrum of a film like these or of a defect.", "series": "O K edges: added H atoms in amorphous In–Ga–Zn oxide (In:Ga:Zn = 4:1:1)", "cell": {"name": "cell 3, site 84", "atoms_with_no_defect": "In48 Ga12 Zn12 O102", "side_Å": 13.18, "film's_density_g/cm³": 6.37}, "charge": "+1", "hydrogen_is": "a hydroxyl", "atoms_within_4_Å_of_the_defect_or_described_below,_by_their_numbers_in_this_cell,_xyz_in_Å": "H 174: 0.00 0.00 0.00; O 172: 0.60 -0.79 0.10; O 121: -0.85 1.58 -0.13; Zn 66: -0.17 -1.98 1.54; O 162: -1.32 -0.54 -2.19; In 34: 0.13 -1.94 -1.77; Ga 59: -1.38 1.25 -1.88; In 36: 2.45 0.54 0.86; O 109: 2.14 1.92 -0.58; In 16: -1.94 1.66 1.58; O 104: 0.10 1.85 2.39; O 106: -2.00 -2.26 1.09; In 8: 0.51 3.18 -0.55; O 127: 2.05 -0.48 2.59; O 147: -3.30 0.37 0.46; O 86: -0.09 2.43 -2.46; O 84: -2.03 -0.13 2.82; In 22: 0.15 0.28 3.77; Ga 58: -3.35 -1.02 1.61; O 77: -0.22 -3.76 -0.87; O 136: 1.71 -1.72 -3.04; O 75: 3.92 -0.50 -0.27", "O": "atom 172", "is": "a hydroxyl's O", "neighbours_(and_how_many_O_each_metal_has)": "Zn at 2.02 Å (4 O), In at 2.25 Å (5 O), In at 2.40 Å (5 O); H at 0.992 Å", "from_the_defect_Å": 0.99, "in_the_perfect_film": "Zn at 2.00 Å (4 O), In at 2.11 Å (5 O), In at 2.36 Å (5 O), In at 2.41 Å (5 O)", "moved_from_there_Å": 1.05, "initial-state_shift_in_r²SCAN_eV": 0.88, "of_which_the_change_from_the_perfect_film_eV": 0.85, "absorption_in_the_perfect_film": {"cross-section_in_Mb_at_every_0.5_eV_from_528_eV": {"r²SCAN, whole hole": "0.00 0.00 0.00 0.00 0.01 0.04 0.13 0.30 0.56 0.95 1.21 1.24 0.97 0.60 0.48 0.52 0.56 0.59 0.65 0.71 0.75 0.71 0.62 0.52 0.47 0.46 0.43 0.38 0.34 0.32 0.31 0.30 0.30 0.32 0.34 0.35 0.35 0.37 0.38 0.38 0.38", "r²SCAN, half a hole": "0.00 0.00 0.00 0.01 0.04 0.10 0.20 0.34 0.60 0.91 1.21 1.35 1.11 0.74 0.65 0.68 0.69 0.71 0.78 0.89 0.92 0.87 0.76 0.67 0.66 0.62 0.53 0.46 0.41 0.38 0.36 0.34 0.36 0.38 0.38 0.38 0.40 0.42 0.42 0.43 0.41", "LAK, whole hole": "0.00 0.00 0.00 0.00 0.01 0.05 0.15 0.32 0.61 1.00 1.23 1.21 0.88 0.54 0.46 0.50 0.52 0.56 0.63 0.68 0.71 0.67 0.59 0.50 0.46 0.46 0.43 0.37 0.34 0.32 0.31 0.29 0.29 0.31 0.33 0.34 0.35 0.37 0.38 0.38 0.38"}, "peaks_in_eV_(and_Mb)": {"r²SCAN, whole hole": "533.3 (1.25), 538.0 (0.75)", "r²SCAN, half a hole": "533.4 (1.35), 537.9 (0.92)", "LAK, whole hole": "533.2 (1.26), 538.0 (0.71)"}, "edge_eV": {"r²SCAN, whole hole": 531.37, "r²SCAN, half a hole": 531.2, "LAK, whole hole": 531.31}, "mean_energy_eV": {"r²SCAN, whole hole": 538.07, "r²SCAN, half a hole": 538.12, "LAK, whole hole": 538.03}}, "absorption_with_the_defect": {"cross-section_in_Mb_at_every_0.5_eV_from_528_eV": {"r²SCAN, whole hole": "0.00 0.00 0.00 0.00 0.00 0.00 0.00 0.00 0.01 0.06 0.15 0.28 0.48 0.73 0.93 0.99 0.75 0.74 1.13 1.36 1.30 1.22 1.12 0.99 0.85 0.68 0.54 0.49 0.48 0.44 0.34 0.30 0.32 0.31 0.30 0.30 0.31 0.32 0.32 0.33 0.36", "r²SCAN, half a hole": "0.00 0.00 0.00 0.00 0.00 0.00 0.00 0.01 0.04 0.09 0.17 0.29 0.44 0.57 0.84 1.01 0.75 0.56 0.65 0.84 1.00 1.12 1.27 1.41 1.33 1.07 0.93 0.92 0.91 0.70 0.50 0.46 0.44 0.39 0.38 0.38 0.39 0.39 0.38 0.40 0.40", "LAK, whole hole": "0.00 0.00 0.00 0.00 0.00 0.00 0.00 0.00 0.01 0.05 0.14 0.26 0.45 0.72 0.94 1.01 0.82 0.77 1.14 1.38 1.28 1.15 1.05 0.94 0.81 0.66 0.52 0.47 0.47 0.45 0.36 0.30 0.32 0.31 0.30 0.30 0.31 0.32 0.33 0.34 0.35"}, "peaks_in_eV_(and_Mb)": {"r²SCAN, whole hole": "535.3 (1.01), 537.5 (1.37)", "r²SCAN, half a hole": "535.4 (1.01), 539.6 (1.42)", "LAK, whole hole": "535.4 (1.02), 537.5 (1.38)"}, "edge_eV": {"r²SCAN, whole hole": 533.38, "r²SCAN, half a hole": 533.38, "LAK, whole hole": 533.45}, "mean_energy_eV": {"r²SCAN, whole hole": 539.16, "r²SCAN, half a hole": 539.81, "LAK, whole hole": 539.16}}, "change_from_the_perfect_film_eV": {"edge": {"r²SCAN, whole hole": 2.01, "r²SCAN, half a hole": 2.17, "LAK, whole hole": 2.14}, "mean energy": {"r²SCAN, whole hole": 1.09, "r²SCAN, half a hole": 1.69, "LAK, whole hole": 1.13}}, "run_times": ["r²SCAN ground state, with core levels and field gradients, in VASP, 2 runs (174 to 175 atoms): 542 to 561 s each on 16 vCPUs (AMD EPYC, Intel Xeon).", "r²SCAN single point with a core hole, and its absorption at that density, in VASP, 2 runs (174 to 175 atoms): 2,332 to 2,499 s each on 16 vCPUs (AMD EPYC, Intel Xeon).", "r²SCAN single point with half a core hole, and its absorption at that density, in VASP, 2 runs (174 to 175 atoms): 2,686 to 3,292 s each on 16 vCPUs (AMD EPYC, Intel Xeon).", "LAK single point with a core hole, and its absorption at that density, in VASP, 2 runs (174 to 175 atoms): 1,646 to 2,121 s each on 16 vCPUs (AMD EPYC, Intel Xeon).", "LAK ground state, with core levels and field gradients, in VASP, 2 runs (174 to 175 atoms): 529 to 641 s each on 16 vCPUs (AMD EPYC, Intel Xeon)."]}